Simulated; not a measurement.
{"formula": "TiSnO4", "space_group": "I4_1md", "property": "point defect", "of": {"defect": "Sb on Sn's site"}, "method": {"name": "DD-RSH-CAM supercell at one k-point, with the atoms held where r²SCAN left them after a search in PBEsol, and corrected for its size", "program": "Our DFT code for the hybrid's energies, with VASP 6.6.1 for the search and the defect's orbitals, our DFT code for the band gap and the permittivities, and pydefect 0.10.1 for the correction", "known_error": "Seventeen donors' levels were 0.19 eV from measured ones on average, but the six deeper than 0.1 eV were 0.4 off and the worst 1.7. Those checks against measurement, and any on this hybrid's levels in the notes, took its energies from VASP, and weren't repeated with our DFT code's, which are used here."}, "notes": ["Charges from +1 to −1 were calculated, in a supercell of 96 atoms whose images lie 11.2 Å apart. There, at one mean-value k-point, away from Γ, VASP relaxed eleven defect structures with PBEsol, and then, with r²SCAN, the best at each charge that the defect held. A relaxation stops, often at its first step in the second functional, once it is predicted to gain under 4 meV more in the first or 8 meV in the second, and that gain is counted. One that runs out of steps may have up to 50 meV left. The size correction (after Kumagai and Oba) uses a static permittivity of 26 to 137 by axis.", "Only the nearest neighbours are listed, so longer bonds may be left out.", "The remaining notes are on the crystal's structure and ground state.", "The gap in r²SCAN is typically 20 to 30% too narrow, by our tests."], "caution": "Some of these results are doubtful; see the notes after them.", "structure": {"cell": {"a": 6.618, "c": 6.177}, "sites": [["Ti", "4a", 0, 0, 0], ["Sn", "4a", 0, 0, 0.4978], ["O", "8b", 0, 0.1932, 0.7589], ["O", "8b", 0, 0.1965, 0.2363]], "relaxed_in": "r²SCAN", "starting_structure": "a calculated one from the Alexandria database"}, "values": {"host_band_gap_eV": 4.55, "stable_charges": [1, 0], "transition_levels": [{"charges": "+1/0", "above_valence_band_eV": 3.51, "below_conduction_band_eV": 1.04}]}, "ground_state": {"method": "r²SCAN", "program": "our DFT code", "energy_above_hull_meV_per_atom": 49, "magnetic_order": "none"}, "notes_on_the_results": {"notes": ["VASP then ran DD-RSH-CAM on three of the defect's structures and on the perfect cell, with the atoms held. Those are the states that were stable in r²SCAN or might become so, and the hybrid hasn't tested any other charge. The valence-band top is the perfect cell's highest level, moved by r²SCAN's step from its k-point to the true top, and the gap of 4.5 eV is DD-RSH-CAM's by our DFT code. These values leave out spin–orbit coupling, which hardly changes the ground state's gap. DD-RSH-CAM's share of exact exchange falls from 100% at short range to 19% at long range, which is the inverse of the crystal's electronic permittivity, and is half way between at 0.3 Å. Where a band edge is made of d levels whose shell isn't full, DD-RSH-CAM's gap can be far too wide: by 1 to 3 eV in the monoxides from MnO to NiO (Liu et al., 2020, J. Phys.: Condens. Matter 32, 015502). In our tests it is 0.7 eV too wide in TiO₂, whose shell is empty, and in LiCoO₂, whose cobalt has no moment, it is 6.5 eV where HSE06 gives 4.2. Our DFT code then ran each of VASP's DD-RSH-CAM supercells again, with its own PAW files, starting from VASP's spins, and sought no other spin. The hybrid's energies and forces, the potentials for its size corrections and the perfect cell's levels are all our DFT code's. VASP's runs give only the shapes and heights of the defect's orbitals, which decide whether a state counts, and the atoms' shares of the spin.", "As the Fermi level rises through the gap, the defect's charge goes from +1 to 0. (+1/0) lies 3.51 eV above the valence-band top and 1.04 eV below the conduction-band bottom. No negative state was found to be stable in the gap (though the crossing (0/−1) lies only 0.19 eV inside the conduction band).", "Counting from the valence-band top, the study from r²SCAN's energies, in HSE06's gap of 3.4 eV, has (+1/0) at 3.13 eV; (0/−1) unsettled at 3.42 eV. That puts (+1/0) 0.31 eV below HSE06's conduction-band bottom. That study's energy at a charge of 0 isn't plain r²SCAN's, whose self-interaction tends to spread a carrier. The trapped electron's energy is taken from its orbital, as calculated in the same structure without that carrier. That study's figures are by VASP.", "At a charge of +1, it has 6 O at 1.98 Å, where Sn had 6 O at 2.03 to 2.07 Å. At a charge of 0, with one unpaired electron and 88% of the atoms' spin on one Ti, it has 6 O at 1.97 to 2.00 Å, where Sn had 6 O at 2.03 to 2.07 Å.", "At a charge of −1, DD-RSH-CAM leaves a force of 0.8 eV/Å, net of any in the perfect cell, on an atom of a localised state that misses being stable by 0.19 eV, so that state might gain up to some tenths of an eV by relaxing. With self-interaction taken out, the study in r²SCAN traps an electron 0.31 eV from the conduction-band bottom, at a charge of 0. Methods can differ by half an eV or more on such a carrier, even on one structure.", "The remaining notes are on the crystal's structure and ground state.", "Another structure of this formula, one from the Materials Project in space group Cmmm, lies 24 meV per atom below the crystal."]}, "run_times": {"this_property": ["Our DFT code, r²SCAN DFPT permittivity and Born charges with their ground state (12 atoms, 5×5×5 k-mesh, further k-points of its own for the field's response): 9 s on 16 vCPUs (AMD EPYC).", "Our DFT code, RPA@r²SCAN dielectric matrix at one q-point with its ground state (12 atoms, 4 k-points, 1,214 empty bands, 150 eV screening cutoff): 29 s on 16 vCPUs (AMD EPYC).", "Our DFT code, DD-RSH-CAM single point (12 atoms, 4×4×4 k-mesh): 24 s on 16 vCPUs (AMD EPYC).", "Our DFT code, r²SCAN single point (12 atoms, 4×4×4 k-mesh): 8 s on 4 vCPUs (AMD EPYC).", "Our DFT code, HSE06 single point (12 atoms, 4×4×4 k-mesh): 14 s on 16 vCPUs (AMD EPYC).", "Our DFT code, r²SCAN single point with band energies (12 atoms, 5×5×5 k-mesh, bands at 4 k-points): 9 s on 4 vCPUs (AMD EPYC).", "Our DFT code, r²SCAN DFPT Γ-point phonons, permittivity and Born charges with their ground state (12 atoms, 5×5×5 k-mesh, further k-points of its own for the field's response): 26 s on 16 vCPUs (AMD EPYC).", "Our DFT code, r²SCAN DFPT Γ-point phonons with their ground state (12 atoms, 8×8×8 k-mesh): 53 s on 16 vCPUs (AMD EPYC).", "pydefect, finite-size charge corrections, 23 runs: 2 to 3 s each on 4 vCPUs, summing to 53 s.", "Our DFT code, DD-RSH-CAM single point of a supercell, 4 runs (96 atoms, 1 k-point): from 4.1 min to 14 min on 4 vCPUs (Intel Xeon), summing to 44 min.", "Its runs, timed or not, include those on the perfect crystal, and the semilocal search for the defect's structures."]}}